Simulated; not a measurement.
{"formula": "Na5PS4Cl2", "space_group": "Amm2", "property": "orbital make-up of the electronic states", "method": {"name": "r²SCAN, with Löwdin's projections of the states", "program": "our DFT code", "known_error": "In our tests on 61 crystals, our DFT code and VASP agreed within 0.05 eV on a centre and 1 point on a share nine times in ten, but another choice of orbitals often changes a share by 10 to 60% of itself, and typically moves a centre by 0.1 eV, or by 0.3 for an early metal's d and 0.7 for a metal's p."}, "notes": ["Our DFT code projects the states on free atoms' orbitals, made orthogonal by Löwdin's method, and our own script averages over energy, so counts and shares are approximate.", "A shell's centre is the mean energy of the middle 80% of its filled states, over all its element's atoms, and its marks are the means around their 10% and 90% points. Its count includes its share of the bonds, so a formally empty shell has one too.", "Energies are from the valence-band top, and states are counted down to −17 eV. A shell may have gaps between its marks, so its centre is a mean and needn't be a level. Weight in a distant band can pull a mark far out, and the centre too.", "The shares of the highest filled and the lowest empty state are means over any states that are degenerate with them. Those within 0.3 eV can differ, since a flatter band nearby can outweigh that state.", "The remaining notes are on the crystal's structure and ground state.", "The gap in r²SCAN is typically 20 to 30% too narrow, by our tests."], "caution": "Some of these results are doubtful; see the notes after them.", "structure": {"cell": {"a": 8.069, "b": 10.643, "c": 6.688}, "sites": [["Na", "2a", 0, 0, 0], ["Na", "8f", 0.2577, 0.1957, 0.4876], ["P", "2b", 0.5, 0, 0.9764], ["S", "4c", 0.2944, 0, 0.7952], ["S", "4e", 0.5, 0.1548, 0.1602], ["Cl", "4d", 0, 0.1997, 0.2314]], "relaxed_in": "r²SCAN", "starting_structure": "a calculated one, made by putting other elements into a structure from the Materials Project or the Crystallography Open Database and relaxing it with the learned potential PET-OMat"}, "values": {"filled_shells": {"P 3p": {"electrons_per_atom": 2.8, "centre_eV": null, "lower_mark_eV": null, "upper_mark_eV": -4.4}, "S 3p": {"electrons_per_atom": 4.9, "centre_eV": -1.81, "lower_mark_eV": null, "upper_mark_eV": -0.4}, "Cl 3p": {"electrons_per_atom": 5.8, "centre_eV": -2.57, "lower_mark_eV": -3.2, "upper_mark_eV": -1.7}}, "shares_within_0.3_eV_of_the_valence_band_top_percent": {"S 3p": 98, "Cl 3p": 1, "the rest": 1}, "shares_within_0.3_eV_of_the_conduction_band_bottom_percent": {"S 3p": 47, "P 3p": 1, "Cl 3p": 1, "the rest": 51}, "shares_of_the_highest_filled_state_percent": {"S 3p": 98, "Cl 3p": 1, "the rest": 1}, "shares_of_the_lowest_empty_state_percent": {"S 3p": 50, "the rest": 50}}, "ground_state": {"method": "r²SCAN", "program": "our DFT code", "energy_above_hull_meV_per_atom": 40, "magnetic_order": "none"}, "notes_on_the_results": {"notes": ["Part of P 3p lies far down, among the s bands, which pull its lower mark down to −12.3 eV, and can pull its centre too, which comes out at −7.29 eV, so neither is given as a value.", "Part of S 3p lies far down, among the s bands, which pull its lower mark down to −5.0 eV, so that isn't given as a value.", "The rest of the states lies in shells that aren't named, such as most elements' outer s, or in no orbital, as between the atoms. At the conduction-band bottom it is so large that the named shells are a poor description. Most metals' empty p shells aren't projected on, so their neighbours' counts and shares take in part of that weight."]}, "run_times": {"this_property": ["Our DFT code, r²SCAN single point with density of states (12 atoms, 75 k-points, 700-point k-mesh for the density of states): 32 s on 16 vCPUs (Intel Xeon)."]}}